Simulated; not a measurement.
{"guest": "H", "face": "RhAl(110)", "about": "H in place of Rh, from the face inwards. That bears on whether it gathers at the face of a growing film of RhAl, or is buried in it. The face was cut from the crystal with a = 2.99 Å, with Al and Rh outermost.", "method": "Plane-wave PAW DFT in VASP 6.6.1, with its usual datasets at 450 eV. rev-vdW-DF2 made the structures, from the proposals of the learned potential PET-MAD. RPBE, BEEF-vdW and r²SCAN+rVV10 are single points on those, with all lengths scaled to each one's own lattice. The face is an ideal one, in a small cell with no other defect, and energies are electronic unless they say otherwise. The slab is Al36Rh36, 10.7 Å thick with its lowest 24 atoms held, in a cell of 0.76 nm² by 24.1 Å. Its k-mesh is 3×3 for structures and 4×4 shifted for energies, which are extrapolated from a Gaussian smearing of 0.2 eV, and have a dipole correction. The slab's runs have no spin, and each state was tested for a magnet from one start in rev-vdW-DF2. Against rev-vdW-DF2's, lengths are +1.1% in RPBE, +0.7% in BEEF-vdW, -0.5% in r²SCAN+rVV10. The guest is counted from ½ H2, in the gas, and the atom that it replaces from solid Rh, which needn't be in equilibrium with this compound.", "search": "One Rh atom was replaced in each of 3 of its planes. At each site, PET-MAD relaxed 32 starts up to 1.5 Å off the site, and DFT the lowest one or two that stayed within 2.4 Å of it and left the other atoms on theirs. Any structure in which whole planes of the film had slid was set aside, even if lower, since these values are for the unfaulted film. The guest may be lower between the atoms, on top of the face, or where a neighbour has filled the site, none of which is sought here, and nor is any barrier.", "known_errors": ["Our check against measurements, mostly quoted ones, had only lone atoms in pure metals, with no halogen and only two on a lattice site. It added the interstitials' zero-point energies. For the deepest H's energy against the enthalpy of solution in the bulk, in 14 cases (H), rev-vdW-DF2 was off by a mean 0.11 eV (24% of their mean size), and by 21% in the changes between them, which met our mark. The first figure is 42% in RPBE, 52% in BEEF-vdW and 23% in r²SCAN+rVV10. For the face's state against the deepest, beside the enthalpy of segregation, in 15 cases (C, S, Si and H), rev-vdW-DF2 was off by a mean 0.29 eV (23% of their mean size), and by 56% in the changes between them, which missed our mark. The first figure is 25% in RPBE, 25% in BEEF-vdW and 30% in r²SCAN+rVV10. Those on a lattice site were off by 0.70 eV (50%) and 0.75 eV (79%), against measurements that we had marked beforehand as weak.", "In random samples, the differences between a case's states and tops moved by a mean 0.01 eV (1% of their mean size) and at most 0.10 eV, in 174 cases, with two more k-points each way in rev-vdW-DF2. Lone atoms' formation energies then moved by a mean 0.01 eV (1% of their mean size) and at most 0.14 eV, in 171 cases. The Bader charges' grid wasn't tested.", "Our DFT code, a second code with its own datasets, differed on the energies between states and tops by a mean 0.02 eV (1% of their mean size) and at most 0.14 eV, in 122 cases, and in r²SCAN+rVV10 by a mean 0.02 eV (1% of their mean size) and at most 0.15 eV, in 122 cases. It didn't repeat the formation energies.", "On lattice sites, a larger slab moved those differences in rev-vdW-DF2 by a mean 0.11 eV (13% of their mean size) and at most 0.53 eV, in 18 cases, and the formation energies by a mean 0.09 eV (5% of their mean size) and at most 0.59 eV, in 20 cases.", "Between the atoms, a larger slab moved those differences in rev-vdW-DF2 by a mean 0.08 eV (4% of their mean size) and at most 0.37 eV, in 9 cases, and the formation energies by a mean 0.05 eV (4% of their mean size) and at most 0.20 eV, in 9 cases.", "With three times the starts, on the same potential, 1 of 119 states and 1 of 15 tops were new or over 0.05 eV lower."], "sites": [{"site_under_the_outermost_atoms_Å": 0.2, "the_guest_lies": "at the side of the vacancy, whose own cost these energies include", "formation_energy_eV": {"rev-vdW-DF2": 1.21, "RPBE": 1.43, "BEEF-vdW": 1.54, "r²SCAN+rVV10": 1.28, "range": "0.33 eV, 24% of their mean size", "signs": "agree"}, "energy_over_that_at_4.3_Å_eV": {"rev-vdW-DF2": -1.49, "RPBE": -1.34, "BEEF-vdW": -1.47, "r²SCAN+rVV10": -1.61, "range": "0.27 eV, 18% of their mean size", "signs": "agree"}, "in_rev-vdW-DF2": {"move_off_the_site_Å": 2.17, "height_over_the_clean_face's_outermost_atoms_Å": 0.97, "nearest_neighbours_Å": {"Rh": [1.71], "Al": [1.88]}, "bader_charge_e": -0.43, "largest_move_of_a_film_atom_Å": 0.11, "it_and_its_neighbours_Å": "H 0.00 0.00 0.97; Rh -0.94 0.88 -0.15; Al 1.56 0.32 -0.03"}}, {"site_under_the_outermost_atoms_Å": 2.3, "the_guest_lies": "at the side of the vacancy, whose own cost these energies include", "formation_energy_eV": {"rev-vdW-DF2": 2.32, "RPBE": 2.41, "BEEF-vdW": 2.64, "r²SCAN+rVV10": 2.49, "range": "0.32 eV, 13% of their mean size", "signs": "agree"}, "energy_over_that_at_4.3_Å_eV": {"rev-vdW-DF2": -0.38, "RPBE": -0.36, "BEEF-vdW": -0.37, "r²SCAN+rVV10": -0.4, "range": "0.04 eV, 11% of their mean size", "signs": "agree"}, "in_rev-vdW-DF2": {"move_off_the_site_Å": 1.31, "height_over_the_clean_face's_outermost_atoms_Å": -2.1, "nearest_neighbours_Å": {"Rh": [1.65]}, "bader_charge_e": -0.42, "largest_move_of_a_film_atom_Å": 0.13, "it_and_its_neighbours_Å": "H 0.00 0.00 -2.10; Rh 0.55 -1.55 -2.26"}}, {"site_under_the_outermost_atoms_Å": 4.3, "the_guest_lies": "at the side of the vacancy, whose own cost these energies include", "formation_energy_eV": {"rev-vdW-DF2": 2.7, "RPBE": 2.77, "BEEF-vdW": 3.01, "r²SCAN+rVV10": 2.89, "range": "0.31 eV, 11% of their mean size", "signs": "agree"}, "in_rev-vdW-DF2": {"move_off_the_site_Å": 1.29, "height_over_the_clean_face's_outermost_atoms_Å": -4.31, "nearest_neighbours_Å": {"Rh": [1.65]}, "bader_charge_e": -0.45, "largest_move_of_a_film_atom_Å": 0.1, "it_and_its_neighbours_Å": "H 0.00 0.00 -4.31; Rh 0.55 -1.56 -4.34"}}], "run_times": ["rev-vdW-DF2 single points on a crystal at several volumes in VASP, 2 runs (1 to 2 atoms): 361 to 419 s each on 16 vCPUs (AMD EPYC).", "RPBE single points on a crystal at several volumes in VASP, 2 runs (1 to 2 atoms): 27 to 28 s each on 16 vCPUs (AMD EPYC, Intel Xeon).", "BEEF-vdW single points on a crystal at several volumes in VASP, 2 runs (1 to 2 atoms): 242 to 402 s each on 16 vCPUs (AMD EPYC, Intel Xeon).", "r²SCAN+rVV10 single points on a crystal at several volumes in VASP, 2 runs (1 to 2 atoms): 82 to 111 s each on 16 vCPUs (AMD EPYC).", "a search with the learned potential PET-MAD, 4 runs (72 atoms): 41 to 80 s each on 16 vCPUs (AMD EPYC).", "rev-vdW-DF2 relaxation of a slab in VASP, with the learned potential PET-MAD choosing the steps, 8 runs (72 atoms): 598 to 1,556 s each on 16 vCPUs (AMD EPYC, Intel Xeon).", "rev-vdW-DF2 single point on a slab in VASP, with Bader's charges by critic2, 6 runs (72 atoms): 408 to 768 s each on 16 vCPUs (AMD EPYC, Intel Xeon).", "RPBE, BEEF-vdW and r²SCAN+rVV10 single points on a slab in VASP, 4 runs (72 atoms): 3,312 to 5,046 s each on 16 vCPUs (AMD EPYC).", "rev-vdW-DF2 test for spin in VASP, 4 runs (72 atoms): 4,546 to 9,857 s each on 16 vCPUs (AMD EPYC, Intel Xeon).", "rev-vdW-DF2 relaxation of a molecule, and its single points in four functionals, in VASP (2 atoms): 132 s on 16 vCPUs (AMD EPYC)."]}